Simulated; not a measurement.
{"formula": "BaYNiO4", "space_group": "I4mm", "property": "relaxed structure and formation energy", "method": {"name": "r²SCAN+U (U = 2.4 eV on Ni)", "program": "dft", "known_error": "On oxides and halides with a U in our tests, it missed measured formation enthalpies by 0.03 eV per atom and volumes by 1% on average. Its competing phases and elements may have used any of our builds. Put on one zero, their energies agreed within 0.13 meV per atom in nine of ten, but about one magnetic run in fifty ended in another state."}, "notes": ["The hull is built from a list of measured and predicted phases of these elements, in the same method. Most of those were relaxed by a learned potential and then loosely by DFT, which in a few left the potential's cell as it was.", "The energies of the metals with a U, and of O₂, F₂ and Cl₂, each have a shift that is fitted to measured formation enthalpies.", "The states at the Fermi level are averaged over about 0.1 eV.", "A label such as O1 counts that element's sites, in the structure's order.", "The formation energy is relative to bcc Ba, hcp Y (ferromagnetic in r²SCAN, unlike the real metal; the moments lower that metal by about 40 meV per Y atom), Ni's fitted energy and O₂'s fitted energy.", "Our list of phases has no other structure of this formula, so none was compared.", "r²SCAN+U can choose the wrong magnetic order, or give one to a crystal that really has none."], "caution": "Some of these results are doubtful; see the notes after them.", "structure": {"cell": {"a": 3.811, "c": 12.698}, "sites": [["Ba", "2a", 0, 0, 0], ["Y", "2a", 0, 0, 0.2811], ["Ni", "2a", 0, 0, 0.6521], ["O", "2a", 0, 0, 0.4565], ["O", "2a", 0, 0, 0.8042], ["O", "4b", 0, 0.5, 0.1646]], "relaxed_in": "r²SCAN+U (U = 2.4 eV on Ni)", "before_relaxation": {"source": "a guess, made by putting other elements into a known structure and scaling its cell", "space_group": "I4mm", "cell": {"a": 3.82, "c": 12.331}, "sites": [["Ba", "2a", 0, 0, 0], ["Y", "2a", 0, 0, 0.2793], ["Ni", "2a", 0, 0, 0.6366], ["O", "2a", 0, 0, 0.4686], ["O", "2a", 0, 0, 0.8031], ["O", "4b", 0, 0.5, 0.1457]]}}, "values": {"formation_energy_eV_per_atom": -2.564, "energy_above_hull_meV_per_atom": 122, "band_gap_eV": 0.0, "states_at_fermi_level_per_eV_per_atom": 0.15, "unenhanced_sommerfeld_coefficient_mJ_per_K2_per_mol_of_atoms": 0.35, "density_g_per_cm3": 6.28, "volume_Å3_per_atom": 13.17, "magnetic_order": "ferromagnetic", "kind_of_order_is_decided_in_this_method": false, "net_moment_μB_per_formula_unit": 1.0, "dimensions_of_bonding": 3, "is_polar": true, "nearest_neighbours_Å": {"Ni–O": 1.91, "Y–O": 2.23, "Ba–O": 2.49}, "neighbours": {"Ba": "9 O (1 at 2.49, 4 at 2.75 and 4 at 2.83 Å)", "Y": "9 O (1 at 2.23, 4 at 2.41 and 4 at 2.71 Å)", "Ni": "6 O (4 at 1.91, 1 at 1.93 and 1 at 2.48 Å)", "O1": "1 Y at 2.23 Å, 1 Ni at 2.48 Å and 4 Ba at 2.75 Å", "O2": "1 Ni at 1.93 Å, 1 Ba at 2.49 Å and 4 Y at 2.71 Å", "O3": "2 Ni at 1.91 Å (171° apart), 2 Y at 2.41 Å and 2 Ba at 2.83 Å"}, "shortest_distances_of_other_pairs_Å": {"Y–Ni": 3.15, "Ba–Ni": 3.32, "Ba–Y": 3.57, "Ba–Ba": 3.81, "Y–Y": 3.81, "Ni–Ni": 3.81}, "lowest_mixture_of_other_formulas": [{"formula": "BaY2NiO5", "space_group": "Pnma", "share_of_atoms": 0.643, "formation_energy_eV_per_atom": -3.137, "structure_is_by_analogy": true}, {"formula": "BaNiO3", "space_group": "P6_3/mmc", "share_of_atoms": 0.357, "formation_energy_eV_per_atom": -1.875, "structure_is_from": "the Materials Project"}], "energy_above_that_mixture_meV_per_atom": 122}, "notes_on_the_results": {"notes": ["DFT reaches this structure both by itself and after a learned potential has taken the relaxation's first steps. No distortion of lower symmetry was looked for, except any that an order of spins or orbitals brings, so the crystal may be unstable against one.", "Through its 9 O, Ba shares faces with 4 Ba, 1 Y and 4 Ni, edges with 4 Y, and corners with 4 Ba, 4 Y and 1 Ni. Through its 9 O, Y shares faces with 1 Ba, 4 Y and 4 Ni, edges with 4 Ba, and corners with 4 Ba, 4 Y and 1 Ni. Through its 6 O, Ni shares faces with 4 Ba and 4 Y, and corners with 1 Ba, 1 Y and 4 Ni (Ni–O–Ni 171°).", "The BaY₂NiO₅ in the mixture lies 9 meV per atom below a measured form, which is in space group Immm (COD 1546944).", "The magnetic order is undecided, since the lowest states are too close to rank with confidence.", "The Ni ions lie on a symmetry axis and, by a rough count from the net moment, may have their d level partly filled, and no run started from a Jahn–Teller distortion that alternates from ion to ion. So r²SCAN+U could have missed a gap that needs such a distortion, or an order of the orbitals or charges.", "Occupations of the d shells' natural orbitals, out of 1 for each spin, with U = 2.4 eV on Ni: Ni, majority 1.00 × 3, 0.90, 0.82 and minority 1.00 × 3, 0.25 × 2.", "The electrons with a U may settle in several states, and this is the lowest that a search found in this cell.", "Its electrons could fill whole bands, but these overlap the next by at least 1.02 eV.", "The crystal comes out as a metal with its U, which suits insulators: a U favours moments, and an order of charges or orbitals that would open a gap can be missed."]}, "run_times": {"relaxation_and_ground_state": ["The learned potential PET-OMat, first guess at the structure, which DFT may not use (7 atoms): 9 s on 4 vCPUs (AMD EPYC).", "r²SCAN+U single point, 25 runs: from 6 s (7 atoms, 243 k-points, spin-polarised, light settings) to 33 s (14 atoms, 128 k-points, spin-polarised, light settings) on 4 vCPUs (AMD EPYC), summing to 5.4 min.", "r²SCAN+U single point, 4 runs (spin-polarised): from 19 s (14 atoms, 144 k-points, light settings) to 63 s (28 atoms, 128 k-points, light settings) on 16 vCPUs (AMD EPYC), summing to 2.0 min.", "r²SCAN+U search for the lowest filling of the orbitals, 4 runs (7 atoms, 32 k-points, spin-polarised, light settings): 7 to 12 s each on 4 vCPUs (AMD EPYC), summing to 35 s.", "r²SCAN+U relaxation, 3 runs (spin-polarised): from 19 s (7 atoms, 400 k-points, 9 steps) to 32 s (14 atoms, 486 k-points, 5 steps) on 16 vCPUs (AMD EPYC), summing to 71 s.", "r²SCAN+U relaxation (7 atoms, 147 k-points, spin-polarised, 7 steps): 19 s on 4 vCPUs (AMD EPYC).", "r²SCAN+U single point with band energies (7 atoms, 972 k-points, bands at 210 k-points, spin-polarised): 21 s on 16 vCPUs (AMD EPYC).", "r²SCAN+U single point with band energies (7 atoms, 972 k-points, bands at 10 k-points, spin-polarised): 23 s on 4 vCPUs (AMD EPYC).", "Together these used 84 vCPU-minutes."]}}